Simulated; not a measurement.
{"formula": "Sb2O5", "space_group": "C2/c", "property": "electric field gradients and quadrupole couplings", "method": {"name": "r²SCAN", "program": "dft", "known_error": "In our tests on 74 crystals, 83 quadrupole couplings of various elements lay typically 10% from the measured ones, and within 25% four times in five, though small ones can be far off."}, "notes": ["The gradients are for atoms at rest. Vzz is the tensor's principal value of largest size. A coupling is the size of eQVzz/h, for the isotope's tabulated quadrupole moment Q (Stone, IAEA, INDC(NDS)-0833, 2021). A site's number counts its element's sites in the structure's order.", "Spin–orbit coupling is left out, which can move the gradients at and beside Sb. In our tests it moved some heavy elements' by next to nothing, and Bi's in Bi₂Se₃ by over half.", "The remaining notes are on the crystal's structure and ground state.", "The gap in r²SCAN is typically 20 to 30% too narrow, by our tests."], "caution": "Some of these results are doubtful; see the notes after them.", "values": {"sites": {"Sb": {"Vzz_1e21_V_per_m2": -6.97, "asymmetry": 0.83, "Vzz_axis": "at 19° to its shortest bond (to O)", "isotope": "121Sb", "quadrupole_coupling_size_MHz": 91.5, "highest_NQR_line_MHz": 24.9}, "O1": {"Vzz_1e21_V_per_m2": 14.6, "asymmetry": 0.55, "isotope": "17O", "quadrupole_coupling_size_MHz": 9.02, "highest_NQR_line_MHz": 2.57}, "O2": {"Vzz_1e21_V_per_m2": 14.3, "asymmetry": 0.47, "isotope": "17O", "quadrupole_coupling_size_MHz": 8.86, "highest_NQR_line_MHz": 2.55}, "O3": {"Vzz_1e21_V_per_m2": -13.6, "asymmetry": 0.28, "isotope": "17O", "quadrupole_coupling_size_MHz": 8.4, "highest_NQR_line_MHz": 2.48}}}, "structure": {"cell": {"a": 12.697, "b": 4.807, "c": 5.447, "beta": 103.74}, "sites": [["Sb", "8f", 0.1381, 0.241, 0.2805], ["O", "4e", 0, 0.4191, 0.25], ["O", "8f", 0.1029, 0.0848, 0.951], ["O", "8f", 0.2026, 0.4209, 0.6234]], "relaxed_in": "r²SCAN", "starting_structure": "a measured one from the Crystallography Open Database"}, "ground_state": {"method": "r²SCAN", "program": "dft", "energy_above_hull_meV_per_atom": 0, "magnetic_order": "none"}, "notes_on_the_results": {"notes": ["By Löwdin's projections, Sb's p orbital along the axis of Vzz holds 0.58 electrons, and the two across it 0.57 each on average. These counts move charge from anions to cations, so they compare only between sites with like neighbours, and to about 0.03 electron. So small an imbalance says little about the gradient.", "Where the asymmetry is near 1, Vzz's sign and axis say little."]}, "run_times": {"this_property": ["r²SCAN single point with electric field gradients (14 atoms, 240 k-points): 10 s on 4 vCPUs (AMD EPYC).", "r²SCAN single point (14 atoms, 240 k-points): 16 s on 4 vCPUs (AMD EPYC).", "Together these used 1.7 vCPU-minutes."]}}